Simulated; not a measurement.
{"formula": "Cd3Zn3(BO3)4", "space_group": "R3", "property": "electric field gradients and quadrupole couplings", "method": {"name": "r²SCAN", "program": "dft", "known_error": "In our tests on 74 crystals, 83 quadrupole couplings of various elements lay typically 10% from the measured ones, and within 25% four times in five, though small ones can be far off."}, "notes": ["The gradients are for atoms at rest. Vzz is the tensor's principal value of largest size. A coupling is the size of eQVzz/h, for the isotope's tabulated quadrupole moment Q (Stone, IAEA, INDC(NDS)-0833, 2021). A site's number counts its element's sites in the structure's order.", "The remaining notes are on the crystal's structure and ground state.", "The gap in r²SCAN is typically 20 to 30% too narrow, by our tests."], "caution": "Some of these results are doubtful; see the notes after them.", "values": {"sites": {"Cd": {"Vzz_1e21_V_per_m2": 9.61, "asymmetry": 0.47}, "Zn": {"Vzz_1e21_V_per_m2": 5.94, "asymmetry": 0.38, "isotope": "67Zn", "quadrupole_coupling_size_MHz": 17.5, "highest_NQR_line_MHz": 5.12}, "B1": {"Vzz_1e21_V_per_m2": 2.67, "asymmetry": 0.0, "Vzz_axis": "along c", "isotope": "11B", "quadrupole_coupling_size_MHz": 2.62, "highest_NQR_line_MHz": 1.31}, "B2": {"Vzz_1e21_V_per_m2": 2.73, "asymmetry": 0.0, "Vzz_axis": "along c", "isotope": "11B", "quadrupole_coupling_size_MHz": 2.68, "highest_NQR_line_MHz": 1.34}, "B3": {"Vzz_1e21_V_per_m2": 2.69, "asymmetry": 0.0, "Vzz_axis": "along c", "isotope": "11B", "quadrupole_coupling_size_MHz": 2.64, "highest_NQR_line_MHz": 1.32}, "B4": {"Vzz_1e21_V_per_m2": 2.66, "asymmetry": 0.0, "Vzz_axis": "along c", "isotope": "11B", "quadrupole_coupling_size_MHz": 2.61, "highest_NQR_line_MHz": 1.3}, "O1": {"Vzz_1e21_V_per_m2": -6.06, "asymmetry": 0.77, "isotope": "17O", "quadrupole_coupling_size_MHz": 3.75, "highest_NQR_line_MHz": 1.03}, "O2": {"Vzz_1e21_V_per_m2": -4.95, "asymmetry": 0.95, "isotope": "17O", "quadrupole_coupling_size_MHz": 3.06, "highest_NQR_line_MHz": 0.816}, "O3": {"Vzz_1e21_V_per_m2": -6.13, "asymmetry": 0.79, "isotope": "17O", "quadrupole_coupling_size_MHz": 3.79, "highest_NQR_line_MHz": 1.04}, "O4": {"Vzz_1e21_V_per_m2": -6.09, "asymmetry": 0.74, "isotope": "17O", "quadrupole_coupling_size_MHz": 3.77, "highest_NQR_line_MHz": 1.04}}}, "structure": {"cell": {"a": 8.395, "c": 12.391}, "sites": [["Cd", "9b", 0.014, 0.3237, 0], ["Zn", "9b", 0.0019, 0.6917, 0.5051], ["B", "3a", 0, 0, 0.1388], ["B", "3a", 0, 0, 0.3877], ["B", "3a", 0, 0, 0.6214], ["B", "3a", 0, 0, 0.873], ["O", "9b", 0.0603, 0.8748, 0.6215], ["O", "9b", 0.0558, 0.8713, 0.3853], ["O", "9b", 0.0781, 0.1889, 0.1385], ["O", "9b", 0.0911, 0.9018, 0.8737]], "relaxed_in": "r²SCAN", "starting_structure": "a calculated one from the Materials Project"}, "ground_state": {"method": "r²SCAN", "program": "dft", "energy_above_hull_meV_per_atom": 28, "magnetic_order": "none"}, "notes_on_the_results": {"notes": ["By Löwdin's projections, B1's p orbital along the axis of Vzz holds 0.56 electrons, and the two across it 0.64 each on average; B2's p orbital along the axis of Vzz holds 0.56 electrons, and the two across it 0.65 each on average; B3's p orbital along the axis of Vzz holds 0.56 electrons, and the two across it 0.64 each on average. These counts move charge from anions to cations, so they compare only between sites with like neighbours, and to about 0.03 electron. In our tests an imbalance of under 0.2 electron followed the gradient poorly.", "Where the asymmetry is near 1, Vzz's sign and axis say little."]}, "run_times": {"this_property": ["r²SCAN single point with electric field gradients (22 atoms, 175 k-points): 18 s on 16 vCPUs (Intel Xeon).", "r²SCAN single point (22 atoms, 175 k-points): 24 s on 16 vCPUs (Intel Xeon).", "Together these used 11 vCPU-minutes."]}}